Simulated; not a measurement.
{"formula": "C28H18N4O2", "space_group": "P-1", "property": "spin–orbit splittings at the band edges", "method": {"name": "r²SCAN with spin–orbit coupling", "program": "dft", "known_error": "In our tests on 11 semiconductors with no atom heavier than tellurium, r²SCAN's split-off energies were typically 5% under the measured ones (in Carrier and Wei, arXiv:cond-mat/0403409), while its gaps are usually too narrow, and its spin splittings have had only one test against measurement (Sakano et al., arXiv:1205.3005)."}, "notes": ["The bands, and so the gap, were made self-consistent with spin–orbit coupling, with no atom moved.", "The crystal has an inversion, which with time reversal keeps every level twofold, so no band's spins are split.", "Coordinates of k are in the reciprocal axes of the conventional cell."], "caution": "The crystal's structure or ground state is in some doubt; see the notes after the results.", "structure": {"cell": {"a": 6.43, "b": 9.86, "c": 9.654, "alpha": 111.17, "beta": 97.14, "gamma": 106.05}, "sites": [["C", "2i", 0.0301, 0.1584, 0.0618], ["C", "2i", 0.0429, 0.3178, 0.1102], ["C", "2i", 0.1233, 0.9426, 0.8936], ["C", "2i", 0.1494, 0.0992, 0.9579], ["C", "2i", 0.149, 0.7407, 0.6544], ["C", "2i", 0.1979, 0.5895, 0.1708], ["C", "2i", 0.2248, 0.4435, 0.1373], ["C", "2i", 0.2456, 0.8859, 0.78], ["C", "2i", 0.2278, 0.177, 0.5636], ["C", "2i", 0.265, 0.687, 0.5484], ["C", "2i", 0.444, 0.4404, 0.1372], ["C", "2i", 0.4215, 0.0734, 0.3174], ["C", "2i", 0.4616, 0.9774, 0.7903], ["C", "2i", 0.4814, 0.7795, 0.5617], ["H", "2i", -0.0243, 0.6723, 0.6356], ["H", "2i", 0.1099, 0.6583, 0.8754], ["H", "2i", 0.0892, 0.1249, 0.4614], ["H", "2i", 0.1875, 0.5761, 0.4508], ["H", "2i", 0.1776, 0.2466, 0.6606], ["H", "2i", 0.2548, 0.176, 0.9179], ["H", "2i", 0.2733, 0.0862, 0.5854], ["H", "2i", 0.2569, -0.0031, 0.3055], ["H", "2i", 0.4578, 0.9093, 0.1151], ["O", "2i", 0.4174, 0.2817, 0.5477], ["N", "2i", 0.1692, 0.7062, 0.1979], ["N", "2i", 0.376, 0.5596, 0.8625]], "relaxed_in": "r²SCAN+rVV10", "starting_structure": "a measured one from the Crystallography Open Database"}, "values": {"r²SCAN_gap_without_the_coupling_eV": 1.38, "r²SCAN_gap_with_the_coupling_eV": 1.38, "valence_top_at": "zone-boundary point k = (0, 0.5, 0)", "conduction_bottom_at": "zone-boundary point k = (0.5, −0.5, 0.5)", "valence_spin_splitting_meV": 0, "valence_spin_splitting_coefficient_α_eV_Å": 0, "conduction_spin_splitting_meV": 0, "conduction_spin_splitting_coefficient_α_eV_Å": 0}, "ground_state": {"method": "r²SCAN+rVV10", "program": "dft", "energy_above_hull_meV_per_atom": 307, "magnetic_order": "none"}, "notes_on_the_results": {"notes": ["Without the coupling, neither edge is a threefold level that lies clear of the other bands, so no split-off energy is given.", "The remaining notes are on the crystal's structure and ground state.", "Its volume ends 8% smaller and its cell's c ends 7% shorter than in the measured structure from which it began. The calculation leaves out thermal and zero-point expansion.", "In our tests on crystals of molecules, so narrow a gap in r²SCAN+rVV10 was typically 25 to 40% narrower than HSE06's, which may itself be too narrow."]}, "run_times": {"this_property": ["r²SCAN single point, 2 runs (52 atoms): 7 s (24 k-points) and 20 s (96 k-points) on 16 vCPUs.", "r²SCAN single point with band energies, 3 runs (52 atoms, 24 k-points): from 13 s (bands at 30 k-points) to 20 s (bands at 93 k-points) on 16 vCPUs, summing to 48 s.", "r²SCAN+SOC single point with band energies (52 atoms, 24 k-points, with a search for the band edges over many further k-points): 22 s on 16 vCPUs (AMD EPYC).", "Together these used 26 vCPU-minutes."]}}